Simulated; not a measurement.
{"formula": "K3Sb", "space_group": "Fm-3m", "property": "point defect", "of": {"defect": "C on Sb's site"}, "method": {"name": "r²SCAN+rVV10 supercell at one k-point, searched from several starting structures in PBEsol, corrected for its size, and set against HSE06's band edges", "program": "VASP 6.6.1, with our DFT code for the band edges and the permittivity, and pydefect 0.10.1 for the correction", "known_error": "Twenty-four acceptors' levels were 0.26 eV from measured ones on average, and mostly too deep; formation energies were 0.5 eV off for Schottky and Frenkel pairs, nearly all in halides, and a like calculation of neutral oxygen vacancies was 0.8 eV off."}, "notes": ["Charges from +3 to −1 were calculated, in a supercell of 48 atoms whose images lie 11.9 Å apart. There, at one mean-value k-point, away from Γ, VASP relaxed 19 defect structures with PBEsol, and then, with r²SCAN+rVV10, the best at each charge that the defect held. A relaxation stops, often at its first step in the second functional, once it is predicted to gain under 4 meV more in the first or 8 meV in the second, and that gain is counted. One that runs out of steps may have up to 50 meV left. The size correction (after Kumagai and Oba) uses a static permittivity of 14.3.", "The band edges are HSE06's, by our DFT code, 1.5 eV apart. Aligned by the mean electrostatic potential, HSE06's valence-band top lies 0.19 eV below r²SCAN+rVV10's, and its conduction-band bottom 0.11 eV below r²SCAN+rVV10's, whose gap is 1.39 eV with the supercell's settings. These values leave out spin–orbit coupling, which narrows the ground state's gap by 0.13 eV. Unless it is said below, a deep level stays put while those edges move, so its depth changes by that edge's shift.", "Each charge's spin was chosen at a k-point that splits degenerate levels, and in PBEsol unless another came close there, so a higher one may be the true one. Only the nearest neighbours are listed, so longer bonds may be left out.", "The remaining notes are on the crystal's structure and ground state.", "The gap in r²SCAN+rVV10 is typically 20 to 30% too narrow, by our tests.", "With spin–orbit coupling a gap in r²SCAN+rVV10 is usually too narrow, so it needn't be nearer the real one than the gap without."], "caution": "Some of these results are doubtful; see the notes after them.", "structure": {"cell": {"a": 8.382}, "sites": [["K", "4a", 0, 0, 0], ["K", "8c", 0.25, 0.25, 0.25], ["Sb", "4b", 0.5, 0.5, 0.5]], "relaxed_in": "r²SCAN+rVV10", "starting_structure": "a measured one from the Crystallography Open Database"}, "values": {"stable_charges": null, "transition_levels": null, "formation_energy_with_fermi_level_at_valence_band_top_eV": null, "formation_energy_with_fermi_level_in_mid_gap_eV": null}, "ground_state": {"method": "r²SCAN+rVV10", "program": "our DFT code", "energy_above_hull_meV_per_atom": 0, "magnetic_order": "none"}, "notes_on_the_results": {"notes": ["The defect's levels aren't settled, since at a charge of +3 the whole cell rearranged. Started from the same rearrangement, the perfect supercell gains nothing that matters in PBEsol, so the rearrangement is the defect's own, and reaches too far for this cell.", "The study goes on without counting those runs of the defect, so none of the numbers below is settled. As the Fermi level rises through the gap, the defect's charge goes from +2 to +1, then 0. (+2/+1) lies 0.48 eV above the valence-band top and 0.99 eV below the conduction-band bottom. (+1/0) lies 1.24 eV above the valence-band top and 0.23 eV below the conduction-band bottom.", "At a charge of 0, with one unpaired electron and 66% of the atoms' spin on one C, it has 7 K at 2.87 to 4.36 Å, where Sb had 14 K at 3.63 to 4.19 Å (of which 7 K are now 4.01 to 5.49 Å away), and lies 0.9 Å off the site. At a charge of +1, with two unpaired electrons and 85% of the atoms' spin on one C, it has 8 K at 3.32 to 3.56 Å, where Sb had 14 K at 3.63 to 4.19 Å (of which 6 K are now 4.42 to 4.63 Å away). At a charge of +2, with three unpaired electrons and 87% of the atoms' spin on one C, it has 8 K at 3.42 to 3.70 Å, where Sb had 14 K at 3.63 to 4.19 Å (of which 6 K are now 4.53 to 4.72 Å away).", "Formation energy, not settled: 4.56 eV with the Fermi level in mid-gap (3.35 eV at the valence-band top and 5.07 eV at the conduction-band bottom), under the conditions of growth that favour the defect most, with chemical potentials, counted from the elements at 0 K, of −0.05 eV for C and −2.20 eV for Sb, in equilibrium with elemental K and solid KC₈ from the Materials Project.", "At a charge of +3 and +1 at least one starting structure didn't settle, or rearranged the whole cell, and is left out.", "These further numbers aren't settled. Another state at a charge of +3 isn't counted, since the whole cell rearranged. If it is counted, then by r²SCAN+rVV10's own states, at +3, +2, +1, 0 and −1, (+3/+2) lies 0.07 eV above the valence-band top.", "Another form of this crystal is 1 meV per atom lower, so this one may be unstable to a distortion that this supercell can't hold."]}, "run_times": {"this_property": ["Our DFT code, r²SCAN single point, 2 runs (4 atoms): 6 s (4×4×4 k-mesh) and 6 s (7×7×7 k-mesh) on 4 vCPUs (AMD EPYC).", "Our DFT code, r²SCAN single point with band energies, 2 runs (4 atoms, 4×4×4 k-mesh): 5 s (bands at 2 k-points) and 7 s (bands at 32 k-points) on 4 vCPUs (AMD EPYC).", "Our DFT code, HSE06 single point (4 atoms, 5×5×5 k-mesh): 11 s on 16 vCPUs (AMD EPYC).", "Our DFT code, r²SCAN single point with band energies (4 atoms, 5×5×5 k-mesh, bands at 4 k-points): 5 s on 4 vCPUs (AMD EPYC).", "Our DFT code, r²SCAN DFPT Γ-point phonons, permittivity and Born charges with their ground state (4 atoms, 6×6×6 k-mesh, further k-points of its own for the field's response): 28 s on 4 vCPUs (AMD EPYC).", "pydefect, finite-size charge corrections, 20 runs: 1 to 3 s each on 4 vCPUs, summing to 40 s.", "Its runs, timed or not, include those on the perfect crystal, and any on an element, but not those behind its hull of competing phases."]}}